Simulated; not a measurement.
{"formula": "YScMn2Si2C", "space_group": "Cm", "property": "magnetic moments under pressure", "method": {"name": "r²SCAN, from cells of slightly less and more volume with the shape and atoms relaxed, at 0 K", "program": "dft", "known_error": "In our tests of r²SCAN on three strongly magnetic metals, the net moment's fall with pressure was within 12% of the measured one in two of them, but three times too small in YFe₂, and in 29 crystals whose d ln m/d ln V was 1 or more, another meta-GGA found no magnetic order in half, and typically differed by a factor of two in the rest."}, "notes": ["The remaining notes are on the crystal's structure and ground state.", "r²SCAN can give a metal moments that are too large, or that the real one lacks, and can choose the wrong order."], "values": {"log_moment_slope_with_log_volume": 1.92, "hydrostatic_bulk_modulus_GPa": 105}, "structure": {"cell": {"a": 10.676, "b": 3.74, "c": 6.838, "beta": 127.47}, "sites": [["Y", "2a", 0, 0, 0], ["Sc", "2a", 0.1344, 0, 0.5754], ["Mn", "2a", 0.3677, 0, 0.2065], ["Mn", "2a", 0.7721, 0, 0.3793], ["Si", "2a", 0.4288, 0, 0.611], ["Si", "2a", 0.7074, 0, 0.9615], ["C", "2a", 0.574, 0, 0.306]], "relaxed_in": "r²SCAN", "starting_structure": "a calculated one from the Open Quantum Materials Database"}, "ground_state": {"method": "r²SCAN", "program": "dft", "energy_above_hull_meV_per_atom": 17, "magnetic_order": "ferrimagnetic"}, "notes_on_the_results": {"notes": ["With 2% less and more volume (steps of 0.02 in ln V), and the shape and atoms relaxed, in the same magnetic order, the pressure changes by +2.18 and −2.00 GPa, which is a bulk modulus of 105 GPa. Each 1% of volume changes a by 0.36%, b by 0.30% and c by 0.37%, and the angles too.", "The integral of the spin density's size, which is 0.91 μB per atom, changes by −3.93% when squeezed and by +3.74% when stretched, so d ln m/d ln V is 1.92. The net moment changes by +0.014 and −0.010 μB per formula unit."]}, "run_times": {"this_property": ["r²SCAN relaxation in a fixed cell, 7 runs (7 atoms, 882 k-points, spin-polarised): from 43 s (2 steps) to 60 s (3 steps) on 16 vCPUs (AMD EPYC), summing to 6.0 min."]}}